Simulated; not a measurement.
{"formula": "Sr2B5O9(OH)·H2O", "space_group": "P1", "property": "point defect", "of": {"defect": "La on Sr's site", "site": ["Sr", "1a", 0.4132, 0.9532, 0.6879]}, "method": {"name": "r²SCAN supercell at one k-point, searched from several starting structures in PBEsol, corrected for its size, and set against HSE06's band edges", "program": "VASP 6.6.1, with our DFT code for the band edges and the permittivity, and pydefect 0.10.1 for the correction"}, "notes": ["This La has its usual valence at a charge of +1, so at −1 the last electrons may be trapped on the host's atoms beside it. Only the nearest neighbours are listed, so longer bonds may be left out.", "The remaining notes are on the crystal's structure and ground state.", "The gap in r²SCAN is typically 20 to 30% too narrow, by our tests."], "caution": "Some of these results are doubtful; see the notes after them.", "values": {"stable_charges": null, "transition_levels": null, "formation_energy_with_fermi_level_at_valence_band_top_eV": null, "formation_energy_with_fermi_level_in_mid_gap_eV": null}, "structure": {"cell": {"a": 6.495, "b": 6.512, "c": 11.329, "alpha": 88.33, "beta": 86.12, "gamma": 61.37}, "sites": [["Sr", "1a", 0, 0, 0], ["Sr", "1a", 0.0033, 0.813, 0.4759], ["Sr", "1a", 0.4132, 0.9532, 0.6879], ["Sr", "1a", 0.4126, 0.4544, 0.1946], ["H", "1a", 0.925, 0.6468, 0.7259], ["H", "1a", 0.9633, 0.2597, 0.2273], ["H", "1a", 0.8685, 0.2076, 0.7617], ["H", "1a", 0.8976, 0.7481, 0.2353], ["H", "1a", 0.9232, 0.9395, 0.7349], ["H", "1a", 0.9198, 1.0316, 0.233], ["B", "1a", 0.3119, 0.3432, 0.9563], ["B", "1a", 0.353, 0.1617, 0.4163], ["B", "1a", 0.4028, 0.4138, 0.7477], ["B", "1a", 0.4158, 0.9181, 0.2393], ["B", "1a", 0.4949, 0.6029, 0.9089], ["B", "1a", 0.493, 0.4109, 0.5218], ["B", "1a", 0.5301, 0.9153, 0.0144], ["B", "1a", 0.5754, 0.7247, 0.4329], ["B", "1a", 0.8715, 0.5236, 0.9949], ["B", "1a", 0.9055, 0.3313, 0.4746], ["O", "1a", 0.0163, 0.7919, 0.2487], ["O", "1a", 0.0963, 0.3571, 0.0148], ["O", "1a", 0.1381, 0.1691, 0.4789], ["O", "1a", 0.3097, 0.3139, 0.8276], ["O", "1a", 0.3185, 0.5623, 0.9772], ["O", "1a", 0.3363, 0.1367, 0.2852], ["O", "1a", 0.3727, 0.372, 0.4266], ["O", "1a", 0.3987, 0.3584, 0.6333], ["O", "1a", 0.4004, 0.881, 0.1228], ["O", "1a", 0.4413, 0.8475, 0.9156], ["O", "1a", 0.441, 0.6571, 0.5192], ["O", "1a", 0.497, 0.5499, 0.7811], ["O", "1a", 0.5033, 0.7252, 0.3109], ["O", "1a", 0.5109, 0.1457, 0.0079], ["O", "1a", 0.5511, 0.9525, 0.4603], ["O", "1a", 0.7306, 0.4449, 0.9512], ["O", "1a", 0.7499, 0.2541, 0.5118], ["O", "1a", 0.7867, 0.7529, 0.0234], ["O", "1a", 0.8305, 0.5535, 0.4344], ["O", "1a", 0.8507, 0.2111, 0.2076], ["O", "1a", 0.8512, 0.7934, 0.6846], ["O", "1a", 0.9887, 0.0471, 0.7706]], "relaxed_in": "r²SCAN", "starting_structure": "a measured one from the Crystallography Open Database"}, "ground_state": {"method": "r²SCAN", "program": "our DFT code", "energy_above_hull_meV_per_atom": 0, "magnetic_order": "none"}, "notes_on_the_results": {"notes": ["Charges from +1 to −3 were calculated, in a supercell of 126 atoms whose images lie 11.2 Å apart. There, at one mean-value k-point, away from Γ, VASP relaxed 22 defect structures with PBEsol, and then, with r²SCAN, the best at each charge that the defect held. A relaxation stops, often at its first step in the second functional, once it is predicted to gain under 4 meV more in the first or 8 meV in the second, and that gain is counted. One that runs out of steps may have up to 50 meV left. The size correction (after Kumagai and Oba) uses a static permittivity of 6.6 to 8.7 by axis. Of three sites it is on the one that is lowest at a charge of +1, by 0.03 and 0.06 eV in PBEsol. Its other charges were started only there, and on another site its levels may differ. Of the four sites that Sr has, only three were calculated.", "The band edges are HSE06's, by our DFT code, 7.0 eV apart. Aligned by the mean electrostatic potential, HSE06's valence-band top lies 0.86 eV below r²SCAN's, and its conduction-band bottom 0.36 eV above r²SCAN's, whose gap is 5.73 eV with the supercell's settings. Unless it is said below, a deep level stays put while those edges move, so its depth changes by that edge's shift.", "The defect's levels aren't settled, since at a charge of −1 and −3 a run didn't finish or didn't settle.", "The study goes on without counting those runs of the defect, so none of the numbers below is settled. That leaves no calculated state at a charge of −3, though one there may be stable. It may lie far lower, so any formation energy below may be far too high, and any charge beyond those that were calculated is a guess. As the Fermi level rises through the gap, the defect's charge goes from +1 to −1. (+1/−1) lies 4.61 eV above the valence-band top and 2.34 eV below the conduction-band bottom. It takes more than one electron at once (negative U), and there the charge 0 lies 0.29 eV higher with its electron self-trapped (and its self-interaction taken out). A missing state could only deepen the donor level.", "At a charge of +1, it has 9 O at 2.39 to 2.87 Å, 1 H at 2.94 Å and 1 B at 3.08 Å, where Sr had 9 O at 2.52 to 2.96 Å, 1 H at 3.00 Å and 1 B at 3.06 Å. At a charge of −1, it has 9 O at 2.24 to 2.70 Å, 1 H at 3.01 Å and 1 B at 3.09 Å, where Sr had 9 O at 2.52 to 2.96 Å, 1 H at 3.00 Å and 1 B at 3.06 Å, and one H atom has moved 2.2 Å off its site.", "Formation energy, not settled: 0.47 eV with the Fermi level in mid-gap (−3.01 eV at the valence-band top and −0.74 eV at the conduction-band bottom), under the conditions of growth that favour the defect most, with chemical potentials, counted from the elements at 0 K, of −7.45 eV for La and −5.65 eV for Sr, in equilibrium with H₂ gas at 1000 K and 1 bar, solid LaBO₃ from the Materials Project, solid La₂B₆O₁₀(OH)₄·H₂O (structure by analogy) and solid Sr₂B₈O₁₃(OH)₂ (structure by analogy). Where the energy is below zero, the defect would form until it had moved the Fermi level.", "At a charge of 0 the defect can capture a hole from the valence-band top, which frees 4.90 eV. Its luminescence isn't settled, since its levels aren't, so these numbers are only for information. The atoms then move, by 3.3 amu^½ Å in mass-weighted distance, and give 1.34 eV to phonons, so the emission peaks at 3.56 eV. Of that relaxation, 0.43 eV is the correction for the cell's size, mostly for the ions' polarisation beyond it. The motion and its forces are only those within the cell. By the forces that set off that motion, the phonons' mean energy is 81 meV, and so the Huang–Rhys factor is 16. That makes the band 0.78 eV wide at half its height in the cold, and 0.81 eV at 300 K. The two states' parabolas cross 2.4 eV up, which is the classical barrier to capture without light. Any error in HSE06's gap passes into these energies. This capture is at the level (+1/0), 4.90 eV above the valence-band top and 2.05 eV below the conduction-band bottom. That isn't among the levels above, since the state at a charge of 0 misses being stable by 0.29 eV where it comes nearest. In that state the electron traps itself. 100% of its orbital is on one La. The La's 9 bonds to O, of 2.39 to 2.87 Å, lengthen by between 0.02 and 0.32 Å. Another bond of 1.32 Å, between one H and one O, shortens by 0.19 Å.", "At a charge of −1 and −3 at least one starting structure didn't settle, or rearranged the whole cell, and is left out. Where La has a partly filled d or f shell, its levels are less sure, since r²SCAN misplaces such a shell.", "Another form of this crystal is 4 meV per atom lower, so this one may be unstable to a distortion that this supercell can't hold."], "on_the_method": {"known_error": "Twenty donors' levels were 0.15 eV from measured ones on average, but the seven deeper than 0.1 eV were 0.4 off and the worst 1.4; formation energies were 0.5 eV off for Schottky and Frenkel pairs, nearly all in halides, and a like calculation of neutral oxygen vacancies was 0.8 eV off."}}, "run_times": {"this_property": ["Our DFT code, r²SCAN single point (42 atoms, 24 k-points): 6 s on 16 vCPUs (AMD EPYC).", "Our DFT code, HSE06 single point with band energies (42 atoms, 18 k-points, bands at 2 k-points): 2.1 min on 16 vCPUs (AMD EPYC).", "Our DFT code, r²SCAN single point with band energies (42 atoms, 60 k-points, bands at 4 k-points): 10 s on 16 vCPUs (AMD EPYC).", "Our DFT code, r²SCAN DFPT Γ-point phonons, permittivity and Born charges with their ground state (42 atoms, 24 k-points, further k-points of its own for the field's response): 2.0 min on 16 vCPUs (AMD EPYC).", "pydefect, finite-size charge corrections, 22 runs: 2 to 4 s each on 4 vCPUs, summing to 50 s.", "Its runs, timed or not, include those on the perfect crystal, and any on an element, but not those behind its hull of competing phases."]}}